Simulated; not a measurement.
{"formula": "CaAu4Sb", "space_group": "F-43m", "property": "Bader charges", "method": {"name": "r²SCAN, with Bader's analysis of the density", "program": "our DFT code", "known_error": "In our tests on over 100 crystals, our DFT code's and VASP's mean charges of an element differed by 0.01 e in the median, and by about 0.3 e at most, in perchlorates, where our DFT code's match a calculation with all the electrons."}, "notes": ["A Bader charge is not an oxidation state: in a salt it's usually smaller, and in an alloy it also counts how the atoms share the space.", "Our own script averages the atoms' charges, and gives any maximum of the density on a bond between two like atoms of a non-metal or metalloid to those atoms.", "Electrons between the atoms, as in an electride, count as an atom's unless the density has a maximum there.", "The values leave out spin–orbit coupling."], "values": {"mean_charges_e": {"Ca": 1.48, "Au": -0.36, "Sb": -0.04}, "mean_basin_volumes_Å3": {"Ca": 13.5, "Au": 21.2, "Sb": 27.1}}, "structure": {"cell": {"a": 7.943}, "sites": [["Ca", "4a", 0, 0, 0], ["Au", "16e", 0.6253, 0.6253, 0.6253], ["Sb", "4c", 0.25, 0.25, 0.25]], "relaxed_in": "r²SCAN", "starting_structure": "a calculated one from the Alexandria database"}, "ground_state": {"method": "r²SCAN", "program": "our DFT code", "energy_above_hull_meV_per_atom": 64, "magnetic_order": "none"}, "run_times": {"this_property": ["Our DFT code, r²SCAN single point with Bader charges (6 atoms, 9×9×9 k-mesh): 12 s on 4 vCPUs (AMD EPYC)."]}}